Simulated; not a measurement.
{"material": "amorphous Si₈₇Mg₁₃ oxynitride with 43% N", "nominal_atomic_percent": {"Mg": 5.12, "N": 26.06, "O": 34.55, "Si": 34.26}, "how_its_cells_were_made": "The learned potential PET-MAD-S 1.6 cooled 6 melts of about 100 atoms (starting temperature 3700 to 4400 K) at 81 to 97 K/ps, with its pressure corrected to DFT's, to 45% of their starting temperature, and then to 300 K in a few ps. VASP, in r²SCAN+rVV10 without spin, then relaxed each glass's atoms and volume at 0 K. Springs kept the hot anions from pairing. So fast a quench leaves more disorder than a real glass has, and the composition may really crystallise or unmix.", "cells": 6, "density": {"method": "The volume that VASP's r²SCAN+rVV10 gave after the learned potential's quench.", "known_error": "It was 4% from the measured density (root mean square) in 45 oxide glasses and dense films.", "g_per_cm3": 2.72}, "thermal_conductivity": {"method": "Calculated by the harmonic theory of Allen and Feldman, in r²SCAN+rVV10 without spin, by our plane-wave PAW DFT code. That relaxed each cell's atoms again at its volume, to 0.003 eV/Å, and found its force constants by perturbation theory, at 500 eV and Γ. They were interpolated to 4×4×4 wavevectors, with the long-ranged forces of the Born charges. A mode's diffusivity sums its couplings to the others by the heat flux, and we gave that sum's delta function a Gaussian's standard deviation of 1.6 to 1.7 meV, which is four spacings of the lower half of the modes. The modes have Bose–Einstein statistics, and the structure is frozen at every temperature. Anharmonicity, the long free paths of sound waves, any electrons' heat and a film's interfaces are left out.", "known_error": "It usually reads low, and it failed its check on films. For about 55 bulk oxide glasses at room temperature, it gave a median 0.8 of the measured value, and 0.65 to 1.1 for eight in ten. About a quarter of those were measured as diffusivities, which we multiplied by our own heat capacities. For 19 oxide and nitride films the median was 0.8 too, but that range was 0.5 to 1.6, and it predicted the changes between one laboratory's films no better than assuming none. In–Zn and In–Ga–Zn oxides read 0.45 to 0.75, and no oxide of Hf or Zr could be checked. Other temperatures are nearly unchecked, and the cold values can be much lower still, as Si₃N₄'s was at 100 K.", "numerical_tests": "In tests on three to fourteen oxide cells each, other k-points, a higher cutoff or HSE06 moved the value at 300 K by under 2%. Twice the atoms moved Al₂O₃'s by 2%, and SiO₂'s by −1 ± 8%. VASP's force constants, with our own sum, agreed within 3% in two cells.", "at_300_k_w_per_m_k": 1.12, "its_standard_error_over_the_cells": 0.02, "by_cell_at_300_k_w_per_m_k": {"1": 1.1, "2": 1.11, "3": 1.18, "4": 1.19, "5": 1.09, "6": 1.04}, "thermal_diffusivity_at_300_k_mm2_per_s": 0.565, "by_temperature_w_per_m_k": {"100 K": 0.46, "150 K": 0.705, "200 K": 0.886, "250 K": 1.02, "300 K": 1.12, "400 K": 1.26, "500 K": 1.34, "600 K": 1.39}}, "minimum_thermal_conductivity": {"method": "Cahill and Pohl's formula, for comparison, with the speeds of sound from Voigt's averages of VASP's r²SCAN+rVV10 elastic constants. For those a learned potential proposed how the ions follow a strain.", "known_error": "For about 75 oxides and nitrides, the value at 300 K was a median 1.0 times the measured one, and 0.7 to 1.6 for eight in ten. Such cells' Young's moduli average about a fifth under the measured ones, so the speeds are probably a tenth low.", "longitudinal_and_transverse_speeds_km_per_s": [7.88, 4.63], "at_300_k_w_per_m_k": 1.4, "at_high_temperature_w_per_m_k": 1.8}, "thermodynamics": {"method": "Our harmonic sums over the same r²SCAN+rVV10 modes of our DFT code, at constant volume.", "known_error": "They weren't checked against measurements. They leave out anharmonicity, expansion, the glass transition and the configurational entropy.", "heat_capacity_j_per_g_k": {"100 K": 0.217, "150 K": 0.374, "200 K": 0.512, "250 K": 0.63, "300 K": 0.729, "400 K": 0.877, "500 K": 0.976, "600 K": 1.04}, "vibrational_entropy_at_300_k_j_per_k_and_mole_of_atoms": 12.3, "zero_point_energy_mev_per_atom": 105.0}, "vibrations": {"method": "Our sums over the same harmonic r²SCAN+rVV10 modes and Allen–Feldman diffusivities of our DFT code, with the cells pooled. A participation ratio is 1 where all atoms share a mode's energy equally.", "known_error": "They weren't checked against measurements. In four cells of various glasses, VASP's wavenumbers agreed within about 5 cm⁻¹ (root mean square). So small a cell describes the lowest band poorly, and overstates a localised mode's participation ratio.", "columns": ["per cent of the modes", "their mean diffusivity in mm²/s", "per cent of the conductivity at 300 K", "their mean participation ratio at Γ", "per cent of the infrared intensity at Γ, by the Born charges of every cell"], "by_wavenumber_per_cm": {"0 to 100": [2.6, 1.255, 9.8, 0.29, 0.2], "100 to 200": [10.4, 0.778, 23.3, 0.41, 1.0], "200 to 300": [12.5, 0.686, 23.0, 0.46, 1.7], "300 to 400": [13.5, 0.587, 19.1, 0.48, 4.1], "400 to 500": [11.7, 0.447, 10.9, 0.46, 8.1], "500 to 600": [7.8, 0.366, 5.0, 0.41, 4.8], "600 to 700": [6.9, 0.323, 3.2, 0.36, 6.0], "700 to 800": [7.9, 0.243, 2.2, 0.29, 10.0], "800 to 900": [7.6, 0.215, 1.4, 0.23, 19.4], "900 to 1000": [6.5, 0.199, 0.9, 0.17, 18.0], "1000 to 1100": [6.5, 0.218, 0.7, 0.17, 15.7], "1100 to 1200": [4.5, 0.249, 0.4, 0.13, 8.2], "1200 to 1300": [1.2, 0.146, 0.1, 0.05, 1.8], "1300 to 1400": [0.3, 0.052, 0.0, 0.02, 0.9], "1400 to 1500": [0.1, 0.038, 0.0, 0.02, 0.2]}}, "dielectric_response": {"method": "Perturbation theory in r²SCAN+rVV10 by our DFT code, on a shifted 2×2×2 mesh, with the ions' part from the harmonic modes at Γ. One soft mode can dominate that part in a cell, so these are medians over every cell.", "known_error": "These weren't themselves checked against measurements. In 356 oxide cells both constants were a median 2% above those of a method in VASP, whose static constant erred by about 25% against measured oxides. That one was 1.6 to 1.8 times too high for five of nine films with much La or Zr, and only 0.4 to 0.6 of the four highest measured constants, those of Nb₂O₅, SrTa₂O₆, LaLuO₃ and a bismuth borate.", "electronic_dielectric_constant": 3.04, "static_dielectric_constant": 6.96, "mean_born_charges_e": {"Mg": 2.07, "N": -2.17, "O": -1.85, "Si": 3.21}}, "run_times": ["r²SCAN+rVV10 relaxation, perturbation theory with a field and Allen–Feldman sums in our DFT code, 6 runs (99 to 102 atoms): 302 to 409 s each on 16 vCPUs (AMD EPYC)."]}